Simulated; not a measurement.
{"formula": "Tl3In3CrBr8", "space_group": "C2/m", "property": "orbital make-up of the electronic states", "method": {"name": "r²SCAN+U+rVV10 (U = 1 eV on Cr), with Löwdin's projections of the states", "program": "our DFT code", "known_error": "In our tests on eleven compounds of Cr to Ni, VASP's U, which acts on other orbitals than our DFT code's, gave the d states 1 to 9 points more of the valence edge, in one made the lowest empty state another band's, and moved the d states' centre up by up to 0.4 eV and the anion's p down by up to 0.6 in the five where those were compared, while another choice of orbitals often changes a share by 10 to 60% of itself."}, "notes": ["Our DFT code projects the states on free atoms' orbitals, made orthogonal by Löwdin's method, and our own script averages over energy, so counts and shares are approximate.", "A shell's centre is the mean energy of the middle 80% of its filled states, over all its element's atoms, and its marks are the means around their 10% and 90% points. Its count includes its share of the bonds, so a formally empty shell has one too.", "Energies are from the valence-band top, and states are counted down to −17 eV. A shell may have gaps between its marks, so its centre is a mean and needn't be a level. Weight in a distant band can pull a mark far out, and the centre too.", "The U lowers the filled states of the shell that it acts on and raises the empty ones, so these figures depend on its size.", "The shares of the highest filled and the lowest empty state are means over any states that are degenerate with them. Those within 0.3 eV can differ, since a flatter band nearby can outweigh that state.", "The rest of the states lies in shells that aren't named, such as most elements' outer s, or in no orbital, as between the atoms. Most metals' empty p shells aren't projected on, so their neighbours' counts and shares take in part of that weight.", "These states are calculated without spin–orbit coupling, which would split Br 4p, In 5p and Tl 6p.", "The remaining notes are on the crystal's structure and ground state.", "In our tests on five chlorides and bromides, the gap in r²SCAN with a U was up to 1.5 eV too narrow.", "r²SCAN+U+rVV10 can choose the wrong magnetic order, or give one to a crystal that really has none.", "With a U, an order of the d orbitals can distort a crystal far more than it really does."], "caution": "The crystal's structure or ground state is in some doubt; see the notes after the results.", "structure": {"cell": {"a": 15.941, "b": 9.17, "c": 9.192, "beta": 125.2}, "sites": [["Tl", "2a", 0, 0, 0], ["Tl", "4f", 0.25, 0.25, 0.5], ["In", "2d", 0, 0.5, 0.5], ["In", "4e", 0.25, 0.25, 0], ["Cr", "2c", 0, 0, 0.5], ["Br", "4i", 0.2326, 0, 0.7351], ["Br", "4i", 0.2511, 0, 0.2493], ["Br", "8j", 0.0003, 0.2003, 0.6996]], "relaxed_in": "r²SCAN+U+rVV10 (U = 1 eV on Cr)", "starting_structure": "a calculated one from the Alexandria database"}, "values": {"filled_shells": {"Tl 6s": {"electrons_per_atom": 1.9, "centre_eV": -4.59, "lower_mark_eV": -5.8, "upper_mark_eV": -1.4}, "Tl 6p": {"electrons_per_atom": 0.8, "centre_eV": null, "lower_mark_eV": null, "upper_mark_eV": -1.4}, "In 5s": {"electrons_per_atom": 1.9, "centre_eV": -2.82, "lower_mark_eV": -5.0, "upper_mark_eV": -0.5}, "In 5p": {"electrons_per_atom": 0.8, "centre_eV": null, "lower_mark_eV": null, "upper_mark_eV": -2.0}, "Cr 3d": {"electrons_per_atom": 4.6, "centre_eV": -1.95, "lower_mark_eV": -3.8, "upper_mark_eV": -0.3}, "Br 4p": {"electrons_per_atom": 5.4, "centre_eV": -2.94, "lower_mark_eV": -4.6, "upper_mark_eV": -1.4}}, "shares_within_0.3_eV_of_the_valence_band_top_percent": {"Cr 3d": 45, "Br 4p": 37, "In 5s": 10, "Tl 6s": 3, "Tl 6p": 1, "In 5p": 1, "the rest": 3}, "shares_within_0.3_eV_of_the_conduction_band_bottom_percent": {"Cr 3d": 64, "Br 4p": 20, "In 5p": 5, "Tl 6p": 5, "the rest": 6}, "shares_of_the_highest_filled_state_percent": {"Br 4p": 50, "In 5s": 31, "Tl 6s": 11, "Cr 3d": 7, "the rest": 1}, "shares_of_the_lowest_empty_state_percent": {"Cr 3d": 64, "Br 4p": 19, "In 5p": 6, "Tl 6p": 6, "the rest": 6}}, "ground_state": {"method": "r²SCAN+U+rVV10", "program": "our DFT code", "energy_above_hull_meV_per_atom": 80, "magnetic_order": "antiferromagnetic", "kind_of_order_is_decided_in_this_method": false}, "notes_on_the_results": {"notes": ["Part of Tl 6p lies far down, among the s bands, which pull its lower mark down to −15.2 eV, and can pull its centre too, which comes out at −4.88 eV, so neither is given as a value.", "Part of In 5p lies far down, among the s bands, which pull its lower mark down to −15.1 eV, and can pull its centre too, which comes out at −4.77 eV, so neither is given as a value.", "The remaining notes are on the crystal's structure and ground state.", "The crystal's relaxation began in space group R-3m with 15 atoms in the primitive cell, and didn't keep that symmetry.", "The magnetic order is undecided, since the lowest states are too close to rank with confidence. The spins lie 9.2 Å or more apart and hardly couple, so they would be paramagnetic at all but the lowest temperatures.", "The gap depends on the order: in r²SCAN+U+rVV10 and on the same k-points, another state, with a net moment of 4.0 μB per formula unit, has a gap that is 0.20 eV narrower.", "The electrons with a U may settle in several states, and this is the lowest that a search found in this cell."]}, "run_times": {"this_property": ["Our DFT code, r²SCAN+U+rVV10 single point with density of states (30 atoms, 3×3×3 k-mesh, 180-point k-mesh for the density of states, spin-polarised): 11 min on 16 vCPUs (Intel Xeon)."]}}